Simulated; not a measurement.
{"formula": "Ag2AuV3S6", "space_group": "P-62m", "property": "Bader charges", "method": {"name": "r²SCAN, with Bader's analysis of the density", "program": "our DFT code", "known_error": "In our tests on over 100 crystals, our DFT code's and VASP's mean charges of an element differed by 0.01 e in the median, and by about 0.3 e at most, in perchlorates, where our DFT code's match a calculation with all the electrons."}, "notes": ["Sites are numbered by element in the order of the structure's list, and are given only where an element's atoms differ by 0.05 e or more.", "A Bader charge is not an oxidation state: in a salt it's usually smaller, and in an alloy it also counts how the atoms share the space.", "Our own script averages the atoms' charges, and gives any maximum of the density on a bond between two like atoms of a non-metal or metalloid to those atoms.", "Electrons between the atoms, as in an electride, count as an atom's unless the density has a maximum there.", "The values leave out spin–orbit coupling."], "caution": "The crystal's structure or ground state is in some doubt; see the notes after the results.", "values": {"mean_charges_e": {"Ag": 0.35, "Au": 0.06, "V": 1.43, "S": -0.84}, "charges_of_unlike_sites_e": {"S1": -0.8, "S2": -0.86}, "mean_basin_volumes_Å3": {"Ag": 20.2, "Au": 23.9, "V": 9.2, "S": 19.3}}, "structure": {"cell": {"a": 5.611, "c": 7.613}, "sites": [["Ag", "2c", "1/3", "2/3", 0], ["Au", "1a", 0, 0, 0], ["V", "3g", 0.3328, 0, 0.5], ["S", "2e", 0, 0, 0.3101], ["S", "4h", "1/3", "2/3", 0.3131]], "relaxed_in": "r²SCAN", "starting_structure": "a calculated one, made by putting other elements into a structure from the Materials Project or the Crystallography Open Database and relaxing it with the learned potential PET-OMat"}, "ground_state": {"method": "r²SCAN", "program": "our DFT code", "energy_above_hull_meV_per_atom": 1, "magnetic_order": "antiferromagnetic"}, "notes_on_the_results": {"notes": ["The remaining notes are on the crystal's structure and ground state.", "DFT often gives a metal weak moments that the real one lacks, so this one's may not be real.", "In its magnetic order, a distortion strains the crystal by up to 0.4% and shifts atoms by up to 0.02 Å, which is averaged out in the structure that is given.", "The ground state's bands, in r²SCAN, touch or overlap only slightly, and that functional can close a real gap."]}, "run_times": {"this_property": ["Our DFT code, r²SCAN single point with Bader charges, 2 runs (24 atoms, 350 k-points, spin-polarised): 7.4 to 14 min each on 16 vCPUs (AMD EPYC)."]}}